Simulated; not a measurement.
{"material": "amorphous SiO₂/largely crystalline HfO₂ with an oxide layer of 50% Sc and 50% Ta, at 10.9×10¹⁴ cations/cm²", "family": "thinner and thicker dipole layers between amorphous silica and largely crystalline hafnia", "design": {"dopant": "Ta", "codopant": "Sc", "share": 50, "cations": 12}, "added_cations_1e14_per_cm2": {"Sc": 5.44, "Ta": 5.44}, "method": "Learned potentials made this structure. NEP89 quenched the two films, and PET-MAD relaxed them, and then, with every mass set to 25 u, melted the middle of the stack at 5000 K, held it at 3200 K for 4.5 ps, cooled it to 1400 K in 9 ps and then to 100 K, and relaxed it. r²SCAN at 500 eV (PAW, Γ point, dipole correction) then relaxed it for up to 12 steps, towards 0.12 eV/Å. Atoms tagged 0 stayed where the potentials put them, and those tagged 2 moved as one body. The undoped stacks' and crystalline oxides' values were calculated beforehand in the DFT code, with the same PAW files. A threshold shift is the vacuum step of a blank, which is the same stack with a layer of HfO₂, less this stack's. The blank's layer has as many cations as this one. What HSE06 adds to the blank is taken from a blank with eight. No cell was tested for whether bonds still join the silica to the hafnia.", "check_against_measurements": "At this dose the method failed its check. With La, Al and Y, mean shifts from the blank were 0.37 V off, where predicting no shift gives 0.29, though the three came out in the measured order. From the stack with no layer, which wasn't the check's zero, they were 0.20 V off. The measured values were interpolated or scaled from other doses, and the other elements and quantities are unchecked at this one. Measured with Sc alone, in other stacks: −0.05 V for a whole film of its oxide, with fixed charge taken out (Adachi et al., ECS Transactions 11(4), 157, 2007). Measured with Ta alone, in other stacks: about +0.1 V from a cap of unknown dose (Sato et al., VLSI Symposium 2008).", "limits": "There is no silicon channel, gate metal or fixed charge, and the layer was put at the interface by hand. The potentials have no explicit long-range electrostatics. PET-MAD's energies favour large dipoles more than r²SCAN's do, so it probably exaggerates differences between layers. The slab's free faces can set its gap. The melt's height is fixed by an assumed volume for each oxide, which the added thickness mostly repeats.", "note": "This is one small glass. Its step scatters from glass to glass by 0.6 to 1.2 V, depending on the layer, so only the mean of many is a prediction. A state's shares are as the DFT code divides it among the atoms, and another division would give other shares.", "zero_of_the_shifts": "The blank only adds HfO₂ to HfO₂, which should shift nothing, yet its vacuum step lies 0.41 ± 0.05 V from that of the stack with no layer, for an unknown cause. So the zero of these shifts is unsure by about that much, and those from the blank were mostly more negative than the measured ones. This layer's mean shift is negative from the blank and positive from the stack with no layer, so the calculation doesn't show which way it moves a threshold.", "threshold_shift_of_all_cells_V": {"mean": -0.111, "standard_error": 0.075, "cells": 128, "mean_from_the_stack_with_no_layer": 0.299}, "r2SCAN": {"vacuum_step_hafnia_less_silica_eV": -1.346, "slab_gap_eV": 3.959, "highest_filled_state_shares": {"Si": 0.0, "O": 0.94, "Hf": 0.02, "Sc": 0.03, "Ta": 0.01}, "lowest_empty_state_shares": {"Si": 0.0, "O": 0.39, "Hf": 0.54, "Sc": 0.0, "Ta": 0.06}, "threshold_shift_V": -0.625, "largest_force_left_eV_per_angstrom": 0.06, "dopants": {"Sc": {"effective_coordination_number": 4.89, "oxygen_bond_angstrom": 2.075, "share_of_its_oxygens_on_Si": 0.18, "share_of_its_oxygens_on_Hf": 0.55}, "Ta": {"effective_coordination_number": 4.95, "oxygen_bond_angstrom": 1.933, "share_of_its_oxygens_on_Si": 0.08, "share_of_its_oxygens_on_Hf": 0.58}}, "Si_O_Si_bridges": 45, "oxygens_on_one_Si": 6, "O_O_bonds": 0}, "structure_from_the_learned_potentials": {"cell_angstrom": [10.5, 10.5, 30.0], "elements": "Si O Si O O Si Si O Si O O O O Si O Si O O O O Si O Si O O Si Si Si O O O O Si O O Si O O O Si O O O Si O Si O O O O O O O Si Si O O O O O O O Si Si Si O Si O O Si O O O Hf O O O Hf Hf O Hf O O O O O O O O O O Hf O O O Hf O O O Hf O O O O O Hf O O O Hf O Hf O Hf Hf O Hf O O O O O Hf Hf O Hf Hf O O O Hf O Hf Hf O O Hf O O O Hf O Hf Hf Sc O Ta O O O Sc O O Sc O O Ta O O Ta O O O O O Ta Ta O Sc Ta Sc O O O O Sc O O O O", "tags": "000011000110111111111010000111101010110101001101010011001110000000001100122111212212122122211111112122112221221221221211122211112212211221222111111111111111111111111111111111111111", "positions_angstrom": [[4.75, 7.036, 8.377], [2.42, 5.132, 5.631], [0.911, 1.338, 5.896], [9.968, 1.146, 5.127], [0.081, 0.083, 11.976], [7.297, 5.64, 9.036], [4.015, 5.354, 6.008], [6.361, 6.863, 8.587], [9.177, 10.267, 5.56], [1.1, 6.98, 14.046], [2.982, 1.346, 17.252], [8.077, 5.046, 7.729], [2.495, 4.32, 10.194], [7.401, 1.578, 11.064], [6.446, 4.562, 9.919], [9.891, 6.274, 10.361], [8.325, 2.917, 10.824], [10.408, 6.386, 11.906], [4.324, 0.529, 8.9], [2.071, 9.039, 8.956], [1.583, 4.873, 9.012], [4.184, 5.686, 7.617], [3.028, 10.247, 9.613], [8.884, 2.545, 7.842], [4.571, 6.675, 5.22], [6.017, 2.934, 5.984], [1.333, 4.062, 6.224], [9.254, 10.28, 12.915], [10.264, 7.682, 9.614], [7.482, 4.87, 12.477], [3.521, 9.55, 11.028], [9.097, 10.41, 7.2], [2.09, 3.552, 11.573], [2.568, 8.235, 5.24], [2.512, 7.166, 11.782], [8.727, 3.839, 6.868], [1.951, 0.85, 10.083], [6.863, 1.033, 9.622], [7.56, 3.459, 5.779], [1.442, 6.309, 12.645], [10.188, 4.301, 6.231], [8.006, 0.522, 12.086], [1.618, 2.688, 5.39], [0.97, 7.788, 8.592], [1.842, 6.42, 8.605], [0.533, 1.113, 10.806], [4.386, 8.223, 7.316], [0.754, 2.621, 11.393], [6.209, 0.022, 7.235], [9.852, 0.91, 9.668], [0.701, 8.116, 7.058], [10.209, 9.089, 5.039], [0.051, 4.992, 9.602], [3.859, 7.964, 11.307], [6.171, 10.5, 5.605], [0.667, 1.459, 7.495], [8.317, 6.184, 10.176], [5.107, 4.234, 13.379], [4.27, 7.299, 9.891], [5.818, 1.536, 5.144], [7.659, 10.104, 5.03], [1.819, 3.884, 7.746], [4.148, 8.184, 5.694], [5.887, 1.155, 8.345], [1.2, 8.951, 5.754], [4.926, 4.071, 5.591], [9.696, 1.158, 8.086], [5.078, 9.391, 5.104], [7.573, 3.552, 15.035], [7.087, 3.916, 11.274], [1.77, 10.483, 5.765], [5.759, 2.565, 7.554], [4.15, 0.777, 20.989], [4.276, 2.51, 24.546], [0.276, 9.514, 22.958], [6.696, 4.317, 21.245], [6.483, 9.669, 19.268], [5.163, 9.479, 20.838], [6.942, 7.76, 23.443], [4.003, 7.771, 21.055], [4.279, 6.009, 24.545], [3.133, 0.761, 24.968], [1.018, 7.758, 21.13], [5.575, 7.758, 24.916], [4.177, 4.244, 20.964], [0.278, 6.012, 22.958], [5.527, 9.512, 22.959], [9.774, 8.033, 15.616], [0.323, 4.26, 24.912], [8.052, 2.51, 23.154], [8.055, 6.01, 23.152], [5.971, 9.306, 16.844], [6.598, 7.739, 21.226], [1.445, 4.255, 21.344], [4.199, 2.436, 19.21], [5.235, 6.099, 20.886], [1.398, 9.652, 19.325], [1.472, 0.776, 21.304], [8.383, 4.26, 24.965], [2.792, 4.267, 19.471], [5.524, 2.511, 22.959], [3.134, 7.761, 24.967], [9.48, 1.018, 20.619], [8.937, 6.28, 19.746], [0.273, 2.509, 22.955], [9.528, 2.509, 24.542], [3.132, 4.261, 24.97], [6.681, 0.676, 21.341], [5.574, 4.259, 24.915], [9.531, 9.509, 24.546], [0.541, 10.06, 16.706], [9.527, 6.009, 24.543], [0.326, 0.761, 24.915], [7.825, 4.372, 19.34], [1.691, 4.26, 23.442], [2.804, 9.511, 23.156], [2.809, 0.752, 19.376], [5.527, 6.01, 22.958], [9.469, 3.983, 20.551], [1.568, 2.558, 19.327], [5.664, 0.818, 17.296], [8.385, 0.762, 24.97], [4.278, 9.51, 24.544], [6.941, 0.76, 23.444], [6.458, 5.955, 19.142], [0.085, 5.846, 20.774], [9.088, 9.818, 16.249], [8.904, 9.222, 20.034], [2.802, 2.511, 23.157], [2.805, 6.009, 23.156], [5.471, 2.487, 20.851], [5.574, 0.762, 24.917], [1.691, 0.76, 23.44], [2.567, 7.832, 19.284], [1.427, 5.841, 19.344], [8.053, 9.511, 23.162], [1.693, 7.76, 23.441], [3.875, 9.503, 19.148], [8.384, 7.757, 24.969], [0.325, 7.762, 24.914], [6.94, 4.26, 23.441], [2.308, 7.65, 17.41], [0.159, 9.662, 20.843], [0.301, 2.536, 20.871], [1.552, 0.912, 15.648], [1.798, 4.729, 12.667], [9.304, 3.716, 15.888], [5.287, 7.523, 17.496], [7.26, 6.792, 14.196], [9.587, 0.265, 14.412], [7.659, 7.794, 19.271], [7.829, 8.544, 17.426], [2.115, 9.605, 14.724], [3.759, 9.824, 13.743], [4.935, 8.985, 15.105], [4.875, 8.135, 12.548], [4.505, 2.262, 13.438], [8.555, 0.645, 17.842], [3.376, 2.689, 11.951], [4.689, 2.382, 17.181], [3.56, 4.321, 17.513], [6.186, 2.551, 11.725], [3.926, 6.093, 19.224], [5.3, 0.602, 13.217], [8.945, 4.118, 17.674], [5.082, 5.621, 17.576], [6.548, 4.969, 14.256], [8.68, 8.745, 12.984], [1.295, 8.251, 15.854], [7.907, 0.52, 19.548], [9.411, 7.025, 14.012], [6.056, 3.893, 17.835], [9.728, 5.222, 14.993], [7.256, 9.76, 15.298], [7.176, 2.356, 19.587], [6.554, 8.666, 13.773], [5.477, 5.538, 15.739], [0.172, 2.497, 15.734], [4.812, 2.672, 15.365], [2.996, 1.361, 14.146]]}, "structure_after_r2SCAN": {"cell_angstrom": [10.5, 10.5, 30.0], "elements": "Si O Si O O Si Si O Si O O O O Si O Si O O O O Si O Si O O Si Si Si O O O O Si O O Si O O O Si O O O Si O Si O O O O O O O Si Si O O O O O O O Si Si Si O Si O O Si O O O Hf O O O Hf Hf O Hf O O O O O O O O O O Hf O O O Hf O O O Hf O O O O O Hf O O O Hf O Hf O Hf Hf O Hf O O O O O Hf Hf O Hf Hf O O O Hf O Hf Hf O O Hf O O O Hf O Hf Hf Sc O Ta O O O Sc O O Sc O O Ta O O Ta O O O O O Ta Ta O Sc Ta Sc O O O O Sc O O O O", "tags": "000011000110111111111010000111101010110101001101010011001110000000001100122111212212122122211111112122112221221221221211122211112212211221222111111111111111111111111111111111111111", "positions_angstrom": [[4.75, 7.036, 8.377], [2.42, 5.132, 5.631], [0.911, 1.338, 5.896], [9.968, 1.146, 5.127], [0.119, 0.008, 11.925], [7.284, 5.629, 9.025], [4.015, 5.354, 6.008], [6.361, 6.863, 8.587], [9.177, 10.267, 5.56], [1.039, 6.891, 14.008], [2.836, 1.253, 17.054], [8.077, 5.046, 7.729], [2.458, 4.324, 10.187], [7.443, 1.562, 11.014], [6.427, 4.541, 9.889], [9.869, 6.248, 10.321], [8.335, 2.915, 10.762], [10.386, 6.3, 11.865], [4.338, 0.512, 8.917], [2.069, 9.033, 8.941], [1.563, 4.875, 8.997], [4.184, 5.686, 7.617], [3.03, 10.232, 9.604], [8.884, 2.545, 7.842], [4.571, 6.675, 5.22], [6.017, 2.934, 5.984], [1.333, 4.062, 6.224], [9.275, 10.216, 12.841], [10.26, 7.668, 9.609], [7.493, 4.842, 12.423], [3.474, 9.508, 11.025], [9.097, 10.41, 7.2], [2.088, 3.513, 11.545], [2.568, 8.235, 5.24], [2.449, 7.115, 11.736], [8.727, 3.839, 6.868], [1.956, 0.844, 10.049], [6.898, 1.004, 9.585], [7.56, 3.459, 5.779], [1.407, 6.237, 12.616], [10.188, 4.301, 6.231], [8.058, 0.517, 12.035], [1.618, 2.688, 5.39], [0.97, 7.788, 8.592], [1.837, 6.42, 8.604], [0.545, 1.08, 10.785], [4.386, 8.223, 7.316], [0.748, 2.579, 11.399], [6.209, 0.022, 7.235], [9.851, 0.9, 9.664], [0.701, 8.116, 7.058], [10.209, 9.089, 5.039], [0.016, 4.977, 9.536], [3.798, 7.912, 11.281], [6.171, 10.5, 5.605], [0.667, 1.459, 7.495], [8.294, 6.181, 10.164], [5.073, 4.188, 13.24], [4.235, 7.268, 9.872], [5.818, 1.536, 5.144], [7.659, 10.104, 5.03], [1.819, 3.884, 7.746], [4.148, 8.184, 5.694], [5.887, 1.155, 8.345], [1.2, 8.951, 5.754], [4.926, 4.071, 5.591], [9.696, 1.158, 8.086], [5.078, 9.391, 5.104], [7.457, 3.47, 14.92], [7.083, 3.884, 11.23], [1.77, 10.483, 5.765], [5.759, 2.565, 7.554], [3.915, 0.657, 20.793], [4.008, 2.381, 24.375], [0.008, 9.385, 22.786], [6.46, 4.196, 21.09], [6.282, 9.556, 19.085], [4.942, 9.363, 20.652], [6.674, 7.631, 23.272], [3.771, 7.658, 20.876], [4.011, 5.88, 24.374], [2.865, 0.632, 24.796], [0.8, 7.626, 20.984], [5.307, 7.63, 24.744], [3.949, 4.123, 20.779], [0.01, 5.883, 22.786], [5.259, 9.384, 22.788], [9.697, 7.968, 15.512], [0.055, 4.131, 24.741], [7.784, 2.381, 22.983], [7.787, 5.882, 22.981], [5.885, 9.233, 16.726], [6.359, 7.626, 21.06], [1.23, 4.127, 21.169], [3.999, 2.327, 19.035], [5.013, 5.975, 20.72], [1.191, 9.51, 19.162], [1.245, 0.649, 21.135], [8.115, 4.131, 24.794], [2.586, 4.146, 19.266], [5.256, 2.382, 22.788], [2.867, 7.632, 24.796], [9.274, 0.897, 20.466], [8.725, 6.161, 19.605], [0.005, 2.38, 22.783], [9.26, 2.38, 24.371], [2.864, 4.132, 24.799], [6.441, 0.538, 21.17], [5.306, 4.13, 24.744], [9.263, 9.38, 24.374], [0.475, 10.005, 16.585], [9.259, 5.88, 24.371], [0.058, 0.632, 24.743], [7.624, 4.25, 19.194], [1.423, 4.132, 23.27], [2.537, 9.382, 22.984], [2.599, 0.622, 19.161], [5.259, 5.881, 22.787], [9.265, 3.853, 20.386], [1.367, 2.431, 19.142], [5.52, 0.738, 17.164], [8.117, 0.633, 24.798], [4.01, 9.382, 24.373], [6.673, 0.631, 23.273], [6.263, 5.834, 19.012], [-0.122, 5.717, 20.601], [9.013, 9.738, 16.158], [8.671, 9.105, 19.911], [2.534, 2.382, 22.985], [2.537, 5.88, 22.984], [5.243, 2.366, 20.677], [5.307, 0.633, 24.745], [1.423, 0.631, 23.269], [2.362, 7.71, 19.131], [1.219, 5.722, 19.168], [7.785, 9.382, 22.99], [1.425, 7.631, 23.27], [3.68, 9.386, 18.957], [8.116, 7.629, 24.798], [0.057, 7.633, 24.742], [6.672, 4.131, 23.27], [2.218, 7.51, 17.249], [-0.058, 9.533, 20.676], [0.103, 2.41, 20.693], [1.382, 0.828, 15.411], [1.806, 4.669, 12.661], [9.177, 3.648, 15.78], [5.23, 7.436, 17.395], [7.174, 6.776, 14.099], [9.61, 0.201, 14.338], [7.449, 7.666, 19.104], [7.747, 8.459, 17.3], [1.994, 9.541, 14.531], [3.691, 9.772, 13.632], [4.859, 8.938, 14.999], [4.838, 8.057, 12.489], [4.506, 2.173, 13.323], [8.412, 0.564, 17.723], [3.387, 2.644, 11.843], [4.525, 2.286, 17.032], [3.397, 4.214, 17.331], [6.209, 2.501, 11.678], [3.729, 5.978, 19.054], [5.285, 0.501, 13.09], [8.783, 4.013, 17.564], [4.92, 5.537, 17.433], [6.478, 4.932, 14.154], [8.662, 8.704, 12.885], [1.219, 8.186, 15.712], [7.707, 0.405, 19.404], [9.318, 6.952, 13.921], [5.876, 3.804, 17.703], [9.584, 5.182, 14.929], [7.198, 9.73, 15.192], [6.967, 2.238, 19.451], [6.505, 8.659, 13.66], [5.356, 5.467, 15.608], [0.053, 2.454, 15.605], [4.773, 2.598, 15.223], [2.965, 1.293, 13.995]]}, "run_times": ["melt and quench of 2 cells with the learned potential PET-MAD, 64 runs (180 atoms): 2,666 to 7,675 s each on 4 vCPUs (AMD EPYC, Intel Xeon).", "r²SCAN relaxation, 128 runs (180 atoms): 144 to 955 s each on 16 vCPUs (AMD EPYC, Intel Xeon).", "HSE06 single point, 4 runs (180 atoms): 532 to 933 s each on 16 vCPUs (AMD EPYC)."]}